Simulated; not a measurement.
{"formula": "SmNbO4", "space_group": "C2/c", "property": "Bader charges", "method": {"name": "r²SCAN, with Bader's analysis of the density", "program": "our DFT code", "known_error": "In our tests on ten compounds of lanthanides with 4f in the core, our DFT code's charge on the lanthanide was 0.03 to 0.08 e higher than VASP's, and no other element's differed by more."}, "notes": ["Sites are numbered by element in the order of the structure's list, and are given only where an element's atoms differ by 0.05 e or more.", "A Bader charge is not an oxidation state: in a salt it's usually smaller, and in an alloy it also counts how the atoms share the space.", "Our own script averages the atoms' charges, and gives any maximum of the density on a bond between two like atoms of a non-metal or metalloid to those atoms.", "The remaining notes are on the crystal's structure and ground state.", "Sm is calculated as trivalent, with its 4f electrons held in the core, so their moment and levels are left out. Its PAW file is pslibrary's, regenerated with an added f projector that was set by agreement with VASP.", "Sm's empty 4f level may really lie below the conduction band, and narrow the gap.", "The gap in r²SCAN is usually too narrow, unless a real 4f level lies inside it."], "values": {"mean_charges_e": {"Sm": 2.28, "Nb": 2.79, "O": -1.27}, "charges_of_unlike_sites_e": {"O1": -1.24, "O2": -1.3}, "mean_basin_volumes_Å3": {"Sm": 14.5, "Nb": 9.7, "O": 13.3}}, "structure": {"cell": {"a": 7.204, "b": 11.203, "c": 5.151, "beta": 131.66}, "sites": [["Sm", "4e", 0, 0.1285, 0.25], ["Nb", "4e", 0, 0.6075, 0.25], ["O", "8f", 0.1553, 0.2916, 0.6604], ["O", "8f", 0.2437, 0.4671, 0.1927]], "relaxed_in": "r²SCAN", "starting_structure": "a calculated one from the Materials Project"}, "ground_state": {"method": "r²SCAN", "program": "our DFT code", "energy_above_hull_meV_per_atom": 0, "magnetic_order_without_4f_moments": "none"}, "run_times": {"this_property": ["Our DFT code, r²SCAN single point with Bader charges (12 atoms, 245 k-points): 17 s on 4 vCPUs (AMD EPYC)."]}}